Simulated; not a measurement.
{"formula": "PtCu3", "space_group": "Pm-3m", "property": "the formation energy and the cohesive energy", "method": {"name": "the RPA on formation and cohesion, starting from the crystal as relaxed in r²SCAN", "program": "VASP 6.6.1", "as_run": ["VASP calculated the energy by the RPA, with exact exchange, on r²SCAN's orbitals, for the structure that r²SCAN relaxed, and moved no atom."], "by_quantity": ["formation energy, cohesive energy: RPA"], "in_general": "Exact exchange plus correlation in the random-phase approximation (RPA), on r²SCAN's orbitals, for the relaxed crystal, its elements and most free atoms, without vibrations. It takes metals and magnets. In our tests it missed 41 measured formation enthalpies by 0.05 eV per atom on average, and r²SCAN by 0.07. Twelve light insulators' cohesive energies were 0.1 to 0.4 eV per atom below the measurements in Goldzak et al. (2022). VASP gives the exchange and correlation energies. In a second check, our DFT code repeats them for the crystal and most elements, but no free atom. Our own scripts combine and extrapolate runs with several cutoffs, k-meshes, boxes and frozen cores.", "caveats": ["The error is judged from the changes with the k-mesh and from tests against a second program. The cohesive energy's error also has an allowance for the free atoms, which is largest, and partly a guess, for an open d shell. Both errors leave out the RPA's own error.", "The RPA's orbitals, r²SCAN's and not PBEsol's, were chosen here partly because they matched measured energies and volumes slightly better, in tests that may have included this crystal."]}, "notes": ["VASP calculated the energy by the RPA, with exact exchange, on r²SCAN's orbitals, for the structure that r²SCAN relaxed, and moved no atom.", "The error is judged from the changes with the k-mesh and from tests against a second program. The cohesive energy's error also has an allowance for the free atoms, which is largest, and partly a guess, for an open d shell. Both errors leave out the RPA's own error. Between two forms of one formula the elements cancel, which usually leaves an error of 0.01 to 0.025 eV per atom. The calculations went as far as 125 k-points for PtCu₃, with reduced cutoffs on the finest mesh."], "values": {"formation_energy_by_the_RPA_in_eV_per_atom": -0.17, "cohesive_energy_by_the_RPA_in_eV_per_atom": 4.01}, "structure": {"cell": {"a": 3.684}, "sites": [["Pt", "1a", 0, 0, 0], ["Cu", "3c", 0, 0.5, 0.5]], "relaxed_in": "r²SCAN", "starting_structure": "a calculated one from the Materials Project"}, "notes_on_the_results": {"notes": ["Formation energy by the RPA: −0.17 ± 0.03 eV per atom, from fcc Pt (space group Fm-3m) and fcc Cu (space group Fm-3m), whose energies were found beforehand. Solid Pt and Cu are as r²SCAN+rVV10 relaxed them.", "r²SCAN itself gives a formation energy of −0.158 eV per atom.", "Cohesive energy by the RPA: 4.01 ± 0.11 eV per atom, from free atoms, without zero-point motion. For comparison, it gives 5.6 ± 0.3 for fcc Pt and 3.26 for fcc Cu, in eV per atom.", "r²SCAN itself gives a cohesive energy of 4.50 eV per atom. All of these leave out spin–orbit coupling, which lowers a free atom of Pt, whose shell is open. That alone would make a measured cohesive energy lower, by up to about 0.13 eV per atom."], "on_the_method": {"uncertainty_of_the_calculation": {"formation energy": "0.03 eV per atom", "cohesive energy": "0.11 eV per atom"}}}, "run_times": {"this_calculation": ["Choice of k-meshes: 1 s on 4 vCPUs (AMD EPYC).", "VASP, r²SCAN ground state (4 atoms, 18×18×18 k-mesh): 2.6 min on 16 vCPUs (Intel Xeon).", "VASP, RPA@r²SCAN total energy with its ground state (4 atoms, 3×3×3 k-mesh, 540 eV cutoff, all bands, 360 eV response cutoff): 8.9 min on 32 vCPUs (Intel Xeon).", "VASP, RPA@r²SCAN total energy at reduced cutoffs with its ground state, 2 runs (4 atoms, 400 eV cutoff, bands to 220 eV, 150 eV response cutoff): 73 s (3×3×3 k-mesh) and 4.8 min (4×4×4 k-mesh) on 16 vCPUs (Intel Xeon).", "VASP, RPA@r²SCAN total energy at reduced cutoffs with its ground state (4 atoms, 5×5×5 k-mesh, 400 eV cutoff, bands to 220 eV, 150 eV response cutoff): 5.3 min on 32 vCPUs (AMD EPYC).", "Together these used 9.9 vCPU-hours."]}}